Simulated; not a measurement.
{"material": "amorphous Hf₀.₈In₀.₂O₁.₉ on GaN", "family": "amorphous insulators on GaN and silicon carbide", "design": {"channel": "GaN", "host": "Hf", "guest": "In", "share": 0.2, "nitrogen": 0}, "what": "one periodic stack of amorphous Hf₀.₈In₀.₂O₁.₉ and GaN(0001), with two interfaces", "formula": "Ga120Hf32In8H18N120O85", "method": "Quenched from the melt with the learned potential PET-MAD, and partly relaxed in r²SCAN with the channel's inner planes held. The barriers use this stack's line-up, HSE06 edges for the channel, and dielectric-dependent PBE0 edges for the vibrating glass. The channel is two mirrored halves, whose backs are capped with hydrogen and face each other across a gap.", "check_against_measurements": {"summary": "Barriers for holes were compared with 18 photoemission values from three groups, mostly of simple oxides on GaN. A change of insulator within one group's values was 0.63 eV off, against 1.03 eV for predicting no change, but among the metal oxides alone it was hardly better than predicting no change. Barriers for electrons failed the same check (1.6 eV off, no better than no change), and oxynitrides, the interface's own dipole and the other properties are unchecked.", "properties": {"barrier for holes": {"bar": "missed, with an error in a change of 0.63 eV, where 0.5 was allowed and predicting no change gives 1.03", "least_change_taken_as_resolved": "0.65 eV"}}, "failed": {"barrier for electrons": "an error in a change of 1.63 eV, against a bar of 0.50 and 1.60 for predicting no change"}}, "known_limit": "Against 12 measured cases on GaN and SiC, ten of this method's conduction edges were within about 0.8 eV, as often high as low. MgO's was about 3 eV too low, and that of an oxide of Al and Ti 1.5 eV too high. So a change in the barrier for electrons between insulators was no better than predicting none.", "caveats": ["By our own rule, a cell is partly crystallised if its cations' strongest Bragg peak is over half a perfect crystal's. Glassy ones have 0.15 to 0.4 of it, and some lie between.", "The hybrid's gaps of these glasses can miss those of real films by about 2 eV either way. Silica's is 9.9 eV against a measured 8.9 (Afanas'ev and Stesmans, 2000), and MgO's barriers on GaN are 2.3 eV for holes and 0.1 for electrons, against a measured 1.2 and 2.8 (Supardan and colleagues, 2019)."], "against_photoemission": "This very pair wasn't compared. In the check's HfO₂ on GaN, the barrier for holes is 0.31 eV above the median of 2 series of measurements (whose values span 1.3 eV). This design may miss by another amount.", "quench_ps": 13.8, "partly_crystallised": false, "strongest_bragg_peak_of_the_cations": 0.237, "barriers_ev": {"electrons": 0.945, "holes": 0.885}, "r2scan_gap_at_one_k_point_ev": 2.183, "largest_force_left_ev_angstrom": 0.13, "structure_from_learned_potential": {"lattice_angstrom": [[9.567, 5.524, 0.0], [-9.567, 5.524, 0.0], [0.0, 0.0, 46.603]], "sites_fractional": [["Ga", 0.9985, 0.5013, 0.6036], ["Ga", 0.1628, 0.8329, 0.6027], ["Ga", 0.9932, 0.9986, 0.6039], ["Ga", 0.1638, 0.3334, 0.6052], ["Ga", 0.329, 0.6671, 0.5988], ["Ga", 0.324, 0.1643, 0.6014], ["Ga", 0.497, 0.4968, 0.6003], ["Ga", 0.6625, 0.8341, 0.5997], ["Ga", 0.4918, 0.9984, 0.6013], ["Ga", 0.6646, 0.3358, 0.6003], ["Ga", 0.825, 0.6629, 0.6041], ["Ga", 0.829, 0.1645, 0.6008], ["N", 0.161, 0.6672, 0.5879], ["N", 0.3262, 0.9975, 0.5877], ["N", 0.1574, 0.1655, 0.5888], ["N", 0.3298, 0.4978, 0.5883], ["N", 0.4962, 0.8359, 0.587], ["N", 0.4945, 0.3295, 0.5877], ["N", 0.6627, 0.6656, 0.5877], ["N", 0.8305, 0.0002, 0.5876], ["N", 0.6619, 0.1657, 0.5882], ["N", 0.8329, 0.5014, 0.5886], ["N", 0.9949, 0.8315, 0.5899], ["N", 0.9964, 0.3336, 0.5893], ["Ga", 0.165, 0.6668, 0.5462], ["Ga", 0.3321, 0.9994, 0.5462], ["Ga", 0.1646, 0.1666, 0.547], ["Ga", 0.3323, 0.4986, 0.5464], ["Ga", 0.4999, 0.8342, 0.5456], ["Ga", 0.499, 0.3324, 0.546], ["Ga", 0.6668, 0.6663, 0.5462], ["Ga", 0.8341, 0.0004, 0.5461], ["Ga", 0.6661, 0.1663, 0.5462], ["Ga", 0.8343, 0.501, 0.5467], ["Ga", 0.9993, 0.8333, 0.5474], ["Ga", 0.0005, 0.3339, 0.5472], ["N", 0.0, 0.5, 0.5326], ["N", 0.1667, 0.8333, 0.5326], ["N", 0.0, 0.0, 0.5326], ["N", 0.1667, 0.3333, 0.5326], ["N", 0.3333, 0.6667, 0.5326], ["N", 0.3333, 0.1667, 0.5326], ["N", 0.5, 0.5, 0.5326], ["N", 0.6667, 0.8333, 0.5326], ["N", 0.5, 0.0, 0.5326], ["N", 0.6667, 0.3333, 0.5326], ["N", 0.8333, 0.6667, 0.5326], ["N", 0.8333, 0.1667, 0.5326], ["Ga", 0.0, 0.5, 0.4906], ["Ga", 0.1667, 0.8333, 0.4906], ["Ga", 0.0, 0.0, 0.4906], ["Ga", 0.1667, 0.3333, 0.4906], ["Ga", 0.3333, 0.6667, 0.4906], ["Ga", 0.3333, 0.1667, 0.4906], ["Ga", 0.5, 0.5, 0.4906], ["Ga", 0.6667, 0.8333, 0.4906], ["Ga", 0.5, 0.0, 0.4906], ["Ga", 0.6667, 0.3333, 0.4906], ["Ga", 0.8333, 0.6667, 0.4906], ["Ga", 0.8333, 0.1667, 0.4906], ["N", 0.1667, 0.6667, 0.4769], ["N", 0.3333, 1.0, 0.4769], ["N", 0.1667, 0.1667, 0.4769], ["N", 0.3333, 0.5, 0.4769], ["N", 0.5, 0.8333, 0.4769], ["N", 0.5, 0.3333, 0.4769], ["N", 0.6667, 0.6667, 0.4769], ["N", 0.8333, 1.0, 0.4769], ["N", 0.6667, 0.1667, 0.4769], ["N", 0.8333, 0.5, 0.4769], ["N", 0.0, 0.8333, 0.4769], ["N", 1.0, 0.3333, 0.4769], ["Ga", 0.1667, 0.6667, 0.4349], ["Ga", 0.3333, 1.0, 0.4349], ["Ga", 0.1667, 0.1667, 0.4349], ["Ga", 0.3333, 0.5, 0.4349], ["Ga", 0.5, 0.8333, 0.4349], ["Ga", 0.5, 0.3333, 0.4349], ["Ga", 0.6667, 0.6667, 0.4349], ["Ga", 0.8333, 1.0, 0.4349], ["Ga", 0.6667, 0.1667, 0.4349], ["Ga", 0.8333, 0.5, 0.4349], ["Ga", 0.0, 0.8333, 0.4349], ["Ga", 1.0, 0.3333, 0.4349], ["N", 0.0, 0.5, 0.4211], ["N", 0.1667, 0.8333, 0.4211], ["N", 0.0, 0.0, 0.4211], ["N", 0.1667, 0.3333, 0.4211], ["N", 0.3333, 0.6667, 0.4211], ["N", 0.3333, 0.1667, 0.4211], ["N", 0.5, 0.5, 0.4211], ["N", 0.6667, 0.8333, 0.4211], ["N", 0.5, 0.0, 0.4211], ["N", 0.6667, 0.3333, 0.4211], ["N", 0.8333, 0.6667, 0.4211], ["N", 0.8333, 0.1667, 0.4211], ["Ga", 0.0, 0.5, 0.3791], ["Ga", 0.1667, 0.8333, 0.3791], ["Ga", 0.0, 0.0, 0.3791], ["Ga", 0.1667, 0.3333, 0.3791], ["Ga", 0.3333, 0.6667, 0.3791], ["Ga", 0.3333, 0.1667, 0.3791], ["Ga", 0.5, 0.5, 0.3791], ["Ga", 0.6667, 0.8333, 0.3791], ["Ga", 0.5, 0.0, 0.3791], ["Ga", 0.6667, 0.3333, 0.3791], ["Ga", 0.8333, 0.6667, 0.3791], ["Ga", 0.8333, 0.1667, 0.3791], ["N", 0.1667, 0.6667, 0.3654], ["N", 0.3333, 1.0, 0.3654], ["N", 0.1667, 0.1667, 0.3654], ["N", 0.3333, 0.5, 0.3654], ["N", 0.5, 0.8333, 0.3654], ["N", 0.5, 0.3333, 0.3654], ["N", 0.6667, 0.6667, 0.3654], ["N", 0.8333, 1.0, 0.3654], ["N", 0.6667, 0.1667, 0.3654], ["N", 0.8333, 0.5, 0.3654], ["N", 0.0, 0.8333, 0.3654], ["N", 1.0, 0.3333, 0.3654], ["H", 0.3333, 1.0, 0.3435], ["H", 0.1667, 0.1667, 0.3435], ["H", 0.3333, 0.5, 0.3435], ["H", 0.5, 0.8333, 0.3435], ["H", 0.6667, 0.6667, 0.3435], ["H", 0.6667, 0.1667, 0.3435], ["H", 0.8333, 0.5, 0.3435], ["H", 0.0, 0.8333, 0.3435], ["H", 1.0, 0.3333, 0.3435], ["Ga", 0.0011, 0.5, 0.001], ["Ga", 0.1696, 0.8328, 0.0016], ["Ga", 0.0042, 0.0007, 0.9977], ["Ga", 0.1723, 0.3327, 0.0008], ["Ga", 0.332, 0.6651, 0.9996], ["Ga", 0.3361, 0.1648, 0.0013], ["Ga", 0.507, 0.5016, 0.0021], ["Ga", 0.6656, 0.8313, 0.0013], ["Ga", 0.5016, 0.9956, 0.9992], ["Ga", 0.6673, 0.3268, 0.0005], ["Ga", 0.8369, 0.6626, 0.002], ["Ga", 0.8393, 0.1654, 0.9997], ["N", 0.1672, 0.6652, 0.0145], ["N", 0.3381, 0.9989, 0.0139], ["N", 0.1683, 0.1644, 0.0142], ["N", 0.337, 0.5015, 0.0136], ["N", 0.4979, 0.83, 0.0141], ["N", 0.5032, 0.3308, 0.0142], ["N", 0.6722, 0.6684, 0.0149], ["N", 0.837, 0.9984, 0.0127], ["N", 0.6697, 0.1608, 0.0134], ["N", 0.8326, 0.4935, 0.0149], ["N", 0.0024, 0.8346, 0.0134], ["N", 0.0036, 0.333, 0.013], ["Ga", 0.1671, 0.6666, 0.0561], ["Ga", 0.3347, 1.0, 0.0559], ["Ga", 0.1666, 0.166, 0.0558], ["Ga", 0.3338, 0.5006, 0.0557], ["Ga", 0.4993, 0.833, 0.0558], ["Ga", 0.5006, 0.3328, 0.056], ["Ga", 0.6676, 0.6671, 0.0563], ["Ga", 0.8344, 0.9998, 0.0553], ["Ga", 0.667, 0.1656, 0.0555], ["Ga", 0.833, 0.4988, 0.0563], ["Ga", 0.0002, 0.8342, 0.0556], ["Ga", 0.0002, 0.3332, 0.0556], ["N", 0.0, 0.5, 0.0695], ["N", 0.1667, 0.8333, 0.0695], ["N", 0.0, 0.0, 0.0695], ["N", 0.1667, 0.3333, 0.0695], ["N", 0.3333, 0.6667, 0.0695], ["N", 0.3333, 0.1667, 0.0695], ["N", 0.5, 0.5, 0.0695], ["N", 0.6667, 0.8333, 0.0695], ["N", 0.5, 0.0, 0.0695], ["N", 0.6667, 0.3333, 0.0695], ["N", 0.8333, 0.6667, 0.0695], ["N", 0.8333, 0.1667, 0.0695], ["Ga", 0.0, 0.5, 0.1115], ["Ga", 0.1667, 0.8333, 0.1115], ["Ga", 0.0, 0.0, 0.1115], ["Ga", 0.1667, 0.3333, 0.1115], ["Ga", 0.3333, 0.6667, 0.1115], ["Ga", 0.3333, 0.1667, 0.1115], ["Ga", 0.5, 0.5, 0.1115], ["Ga", 0.6667, 0.8333, 0.1115], ["Ga", 0.5, 0.0, 0.1115], ["Ga", 0.6667, 0.3333, 0.1115], ["Ga", 0.8333, 0.6667, 0.1115], ["Ga", 0.8333, 0.1667, 0.1115], ["N", 0.1667, 0.6667, 0.1252], ["N", 0.3333, 1.0, 0.1252], ["N", 0.1667, 0.1667, 0.1252], ["N", 0.3333, 0.5, 0.1252], ["N", 0.5, 0.8333, 0.1252], ["N", 0.5, 0.3333, 0.1252], ["N", 0.6667, 0.6667, 0.1252], ["N", 0.8333, 1.0, 0.1252], ["N", 0.6667, 0.1667, 0.1252], ["N", 0.8333, 0.5, 0.1252], ["N", 0.0, 0.8333, 0.1252], ["N", 1.0, 0.3333, 0.1252], ["Ga", 0.1667, 0.6667, 0.1672], ["Ga", 0.3333, 1.0, 0.1672], ["Ga", 0.1667, 0.1667, 0.1672], ["Ga", 0.3333, 0.5, 0.1672], ["Ga", 0.5, 0.8333, 0.1672], ["Ga", 0.5, 0.3333, 0.1672], ["Ga", 0.6667, 0.6667, 0.1672], ["Ga", 0.8333, 1.0, 0.1672], ["Ga", 0.6667, 0.1667, 0.1672], ["Ga", 0.8333, 0.5, 0.1672], ["Ga", 0.0, 0.8333, 0.1672], ["Ga", 1.0, 0.3333, 0.1672], ["N", 0.0, 0.5, 0.1809], ["N", 0.1667, 0.8333, 0.1809], ["N", 0.0, 0.0, 0.1809], ["N", 0.1667, 0.3333, 0.1809], ["N", 0.3333, 0.6667, 0.1809], ["N", 0.3333, 0.1667, 0.1809], ["N", 0.5, 0.5, 0.1809], ["N", 0.6667, 0.8333, 0.1809], ["N", 0.5, 0.0, 0.1809], ["N", 0.6667, 0.3333, 0.1809], ["N", 0.8333, 0.6667, 0.1809], ["N", 0.8333, 0.1667, 0.1809], ["Ga", 0.0, 0.5, 0.2229], ["Ga", 0.1667, 0.8333, 0.2229], ["Ga", 0.0, 0.0, 0.2229], ["Ga", 0.1667, 0.3333, 0.2229], ["Ga", 0.3333, 0.6667, 0.2229], ["Ga", 0.3333, 0.1667, 0.2229], ["Ga", 0.5, 0.5, 0.2229], ["Ga", 0.6667, 0.8333, 0.2229], ["Ga", 0.5, 0.0, 0.2229], ["Ga", 0.6667, 0.3333, 0.2229], ["Ga", 0.8333, 0.6667, 0.2229], ["Ga", 0.8333, 0.1667, 0.2229], ["N", 0.1667, 0.6667, 0.2367], ["N", 0.3333, 1.0, 0.2367], ["N", 0.1667, 0.1667, 0.2367], ["N", 0.3333, 0.5, 0.2367], ["N", 0.5, 0.8333, 0.2367], ["N", 0.5, 0.3333, 0.2367], ["N", 0.6667, 0.6667, 0.2367], ["N", 0.8333, 1.0, 0.2367], ["N", 0.6667, 0.1667, 0.2367], ["N", 0.8333, 0.5, 0.2367], ["N", 0.0, 0.8333, 0.2367], ["N", 1.0, 0.3333, 0.2367], ["H", 0.3333, 1.0, 0.2585], ["H", 0.1667, 0.1667, 0.2585], ["H", 0.3333, 0.5, 0.2585], ["H", 0.5, 0.8333, 0.2585], ["H", 0.6667, 0.6667, 0.2585], ["H", 0.6667, 0.1667, 0.2585], ["H", 0.8333, 0.5, 0.2585], ["H", 0.0, 0.8333, 0.2585], ["H", 1.0, 0.3333, 0.2585], ["Hf", 0.0368, 0.2094, 0.9308], ["Hf", 0.7589, 0.952, 0.7788], ["O", 0.3362, 0.8151, 0.7468], ["O", 0.9145, 0.131, 0.6929], ["O", 0.5603, 0.8527, 0.7974], ["O", 0.6457, 0.1955, 0.7443], ["O", 0.0752, 0.7252, 0.859], ["O", 0.3259, 0.8637, 0.6926], ["O", 0.0287, 0.0232, 0.9577], ["O", 0.2273, 0.0211, 0.8542], ["Hf", 0.8065, 0.9415, 0.8799], ["Hf", 0.6901, 0.1349, 0.9359], ["O", 0.1958, 0.2506, 0.8582], ["O", 0.4489, 0.3949, 0.9011], ["O", 0.6524, 0.9403, 0.7411], ["O", 0.7447, 0.5375, 0.6984], ["O", 0.8491, 0.4439, 0.8552], ["O", 0.1768, 0.8422, 0.9616], ["O", 0.668, 0.3417, 0.6402], ["Hf", 0.7943, 0.9525, 0.6698], ["O", 0.0255, 0.5122, 0.6433], ["Hf", 0.8991, 0.6886, 0.7695], ["O", 0.1864, 0.1735, 0.9143], ["O", 0.9237, 0.0952, 0.7493], ["O", 0.2502, 0.0394, 0.7988], ["O", 0.6326, 0.0211, 0.6908], ["Hf", 0.6529, 0.1729, 0.662], ["O", 0.0382, 0.6455, 0.7468], ["O", 0.9155, 0.3432, 0.7409], ["In", 0.6921, 0.6797, 0.9406], ["Hf", 0.8208, 0.4731, 0.9369], ["O", 0.804, 0.6447, 0.6431], ["O", 0.6479, 0.8364, 0.6388], ["O", 0.9671, 0.4176, 0.7944], ["O", 0.646, 0.9703, 0.9107], ["O", 0.7828, 0.4911, 0.7501], ["Hf", 0.6642, 0.4132, 0.8377], ["O", 0.9855, 0.5598, 0.9067], ["O", 0.3327, 0.6812, 0.6379], ["O", 0.3179, 0.7798, 0.9082], ["Hf", 0.3414, 0.2208, 0.8749], ["O", 0.1518, 0.2989, 0.8011], ["O", 0.4729, 0.4829, 0.6986], ["O", 0.7218, 0.6061, 0.8581], ["O", 0.1023, 0.4803, 0.6971], ["In", 0.4875, 0.6533, 0.6585], ["O", 0.5253, 0.6652, 0.914], ["O", 0.6228, 0.7819, 0.6924], ["Hf", 0.2531, 0.4159, 0.8342], ["O", 0.1983, 0.4845, 0.7558], ["O", 0.8038, 0.5188, 0.8044], ["O", 0.23, 0.6789, 0.8097], ["Hf", 0.3248, 0.0332, 0.6673], ["O", 0.0893, 0.3939, 0.9147], ["O", 0.6846, 0.3035, 0.961], ["O", 0.8096, 0.1505, 0.6415], ["O", 0.1851, 0.3287, 0.9614], ["In", 0.6517, 0.653, 0.7219], ["Hf", 0.5898, 0.4233, 0.6711], ["Hf", 0.1504, 0.6819, 0.9355], ["O", 0.5224, 0.9897, 0.9591], ["O", 0.5023, 0.2122, 0.6825], ["Hf", 0.7721, 0.1428, 0.7253], ["O", 0.0433, 0.689, 0.6939], ["O", 0.1657, 0.3447, 0.644], ["O", 0.7551, 0.7461, 0.7598], ["Hf", 0.1881, 0.658, 0.6678], ["O", 0.4812, 0.0237, 0.641], ["O", 0.8835, 0.8691, 0.6966], ["In", 0.9957, 0.3148, 0.6659], ["O", 0.3143, 0.6807, 0.9597], ["O", 0.1803, 0.9887, 0.6988], ["O", 0.182, 0.2682, 0.7235], ["O", 0.2939, 0.1418, 0.6397], ["O", 0.3492, 0.6492, 0.6906], ["O", 0.7478, 0.5633, 0.9108], ["Hf", 0.3365, 0.662, 0.7745], ["Hf", 0.4885, 0.8055, 0.933], ["O", 0.9143, 0.9607, 0.8028], ["Hf", 0.2576, 0.8833, 0.8772], ["Hf", 0.1719, 0.8277, 0.7269], ["Hf", 0.5361, 0.5762, 0.8758], ["O", 0.8042, 0.1549, 0.7854], ["O", 0.5052, 0.4932, 0.6405], ["Hf", 0.186, 0.0065, 0.9359], ["O", 0.4604, 0.4162, 0.8454], ["O", 0.8295, 0.6361, 0.9631], ["Hf", 0.2786, 0.468, 0.7169], ["O", 0.3995, 0.5846, 0.8069], ["O", 0.5275, 0.5017, 0.9632], ["In", 0.4235, 0.084, 0.821], ["O", 0.0473, 0.8814, 0.7485], ["O", 0.5158, 0.2246, 0.8572], ["O", 0.3373, 0.1605, 0.9616], ["O", 0.9401, 0.8912, 0.8601], ["Hf", 0.4817, 0.8344, 0.7145], ["O", 0.6366, 0.8112, 0.9624], ["O", 0.6306, 0.8101, 0.8586], ["O", 0.9493, 0.9649, 0.6429], ["Hf", 0.0254, 0.2915, 0.7715], ["Hf", 0.0213, 0.5734, 0.8231], ["In", 0.3656, 0.3479, 0.9412], ["Hf", 0.9588, 0.3761, 0.8834], ["Hf", 0.0721, 0.9487, 0.8203], ["O", 0.0896, 0.4504, 0.8493], ["Hf", 0.9028, 0.4944, 0.7156], ["O", 0.4063, 0.9091, 0.8471], ["O", 0.6024, 0.2584, 0.8052], ["O", 0.166, 0.831, 0.6443], ["In", 0.0448, 0.0493, 0.7204], ["O", 0.7763, 0.3009, 0.91], ["O", 0.0161, 0.7571, 0.8059], ["Hf", 0.9057, 0.7081, 0.8826], ["O", 0.0013, 0.5245, 0.9614], ["O", 0.0918, 0.8238, 0.9106], ["O", 0.8278, 0.8267, 0.9085], ["O", 0.9107, 0.1511, 0.8923], ["Hf", 0.4573, 0.763, 0.8338], ["O", 0.3363, 0.0565, 0.9044], ["O", 0.8576, 0.1653, 0.9581], ["O", 0.4542, 0.652, 0.7398], ["Hf", 0.7582, 0.3249, 0.7759], ["O", 0.8066, 0.3087, 0.6904], ["O", 0.3751, 0.5955, 0.8617], ["In", 0.97, 0.7975, 0.665]]}, "structure_after_r2scan": {"lattice_angstrom": [[9.567, 5.524, 0.0], [-9.567, 5.524, 0.0], [0.0, 0.0, 46.603]], "sites_fractional": [["Ga", 0.0001, 0.5021, 0.6037], ["Ga", 0.164, 0.8333, 0.6031], ["Ga", 0.9941, 0.9976, 0.6035], ["Ga", 0.1634, 0.3324, 0.6047], ["Ga", 0.3302, 0.6671, 0.5992], ["Ga", 0.324, 0.1638, 0.6013], ["Ga", 0.4966, 0.4968, 0.6001], ["Ga", 0.6633, 0.8344, 0.5999], ["Ga", 0.4931, 0.9997, 0.6017], ["Ga", 0.6658, 0.3354, 0.5997], ["Ga", 0.824, 0.6611, 0.6038], ["Ga", 0.8299, 0.1644, 0.6008], ["N", 0.1628, 0.6679, 0.5881], ["N", 0.3272, 0.9977, 0.5879], ["N", 0.1579, 0.1649, 0.5885], ["N", 0.3297, 0.4978, 0.5882], ["N", 0.4971, 0.8365, 0.5873], ["N", 0.4951, 0.3295, 0.5878], ["N", 0.663, 0.6658, 0.5877], ["N", 0.8313, 0.0, 0.5876], ["N", 0.6629, 0.1654, 0.5881], ["N", 0.8343, 0.5017, 0.5883], ["N", 0.9948, 0.8298, 0.59], ["N", 0.9966, 0.3339, 0.5892], ["Ga", 0.1653, 0.667, 0.5464], ["Ga", 0.3323, 0.9992, 0.5464], ["Ga", 0.1647, 0.1666, 0.5469], ["Ga", 0.3322, 0.4988, 0.5464], ["Ga", 0.4999, 0.8344, 0.5459], ["Ga", 0.4989, 0.3324, 0.546], ["Ga", 0.667, 0.6666, 0.5462], ["Ga", 0.834, 0.0004, 0.5461], ["Ga", 0.6662, 0.1661, 0.5462], ["Ga", 0.8348, 0.5013, 0.5466], ["Ga", 0.9994, 0.8329, 0.5475], ["Ga", 0.0003, 0.3341, 0.5472], ["N", 0.0, 0.5, 0.5326], ["N", 0.1667, 0.8333, 0.5326], ["N", 0.0, 0.0, 0.5326], ["N", 0.1667, 0.3333, 0.5326], ["N", 0.3333, 0.6667, 0.5326], ["N", 0.3333, 0.1667, 0.5326], ["N", 0.5, 0.5, 0.5326], ["N", 0.6667, 0.8333, 0.5326], ["N", 0.5, 0.0, 0.5326], ["N", 0.6667, 0.3333, 0.5326], ["N", 0.8333, 0.6667, 0.5326], ["N", 0.8333, 0.1667, 0.5326], ["Ga", 0.0, 0.5, 0.4906], ["Ga", 0.1667, 0.8333, 0.4906], ["Ga", 0.0, 0.0, 0.4906], ["Ga", 0.1667, 0.3333, 0.4906], ["Ga", 0.3333, 0.6667, 0.4906], ["Ga", 0.3333, 0.1667, 0.4906], ["Ga", 0.5, 0.5, 0.4906], ["Ga", 0.6667, 0.8333, 0.4906], ["Ga", 0.5, 0.0, 0.4906], ["Ga", 0.6667, 0.3333, 0.4906], ["Ga", 0.8333, 0.6667, 0.4906], ["Ga", 0.8333, 0.1667, 0.4906], ["N", 0.1667, 0.6667, 0.4769], ["N", 0.3333, 1.0, 0.4769], ["N", 0.1667, 0.1667, 0.4769], ["N", 0.3333, 0.5, 0.4769], ["N", 0.5, 0.8333, 0.4769], ["N", 0.5, 0.3333, 0.4769], ["N", 0.6667, 0.6667, 0.4769], ["N", 0.8333, 1.0, 0.4769], ["N", 0.6667, 0.1667, 0.4769], ["N", 0.8333, 0.5, 0.4769], ["N", 0.0, 0.8333, 0.4769], ["N", 1.0, 0.3333, 0.4769], ["Ga", 0.1667, 0.6667, 0.4349], ["Ga", 0.3333, 1.0, 0.4349], ["Ga", 0.1667, 0.1667, 0.4349], ["Ga", 0.3333, 0.5, 0.4349], ["Ga", 0.5, 0.8333, 0.4349], ["Ga", 0.5, 0.3333, 0.4349], ["Ga", 0.6667, 0.6667, 0.4349], ["Ga", 0.8333, 1.0, 0.4349], ["Ga", 0.6667, 0.1667, 0.4349], ["Ga", 0.8333, 0.5, 0.4349], ["Ga", 0.0, 0.8333, 0.4349], ["Ga", 1.0, 0.3333, 0.4349], ["N", 0.0, 0.5, 0.4211], ["N", 0.1667, 0.8333, 0.4211], ["N", 0.0, 0.0, 0.4211], ["N", 0.1667, 0.3333, 0.4211], ["N", 0.3333, 0.6667, 0.4211], ["N", 0.3333, 0.1667, 0.4211], ["N", 0.5, 0.5, 0.4211], ["N", 0.6667, 0.8333, 0.4211], ["N", 0.5, 0.0, 0.4211], ["N", 0.6667, 0.3333, 0.4211], ["N", 0.8333, 0.6667, 0.4211], ["N", 0.8333, 0.1667, 0.4211], ["Ga", 0.0, 0.5, 0.3791], ["Ga", 0.1667, 0.8333, 0.3791], ["Ga", 0.0, 0.0, 0.3791], ["Ga", 0.1667, 0.3333, 0.3791], ["Ga", 0.3333, 0.6667, 0.3791], ["Ga", 0.3333, 0.1667, 0.3791], ["Ga", 0.5, 0.5, 0.3791], ["Ga", 0.6667, 0.8333, 0.3791], ["Ga", 0.5, 0.0, 0.3791], ["Ga", 0.6667, 0.3333, 0.3791], ["Ga", 0.8333, 0.6667, 0.3791], ["Ga", 0.8333, 0.1667, 0.3791], ["N", 0.1667, 0.6667, 0.3654], ["N", 0.3333, 1.0, 0.3654], ["N", 0.1667, 0.1667, 0.3654], ["N", 0.3333, 0.5, 0.3654], ["N", 0.5, 0.8333, 0.3654], ["N", 0.5, 0.3333, 0.3654], ["N", 0.6667, 0.6667, 0.3654], ["N", 0.8333, 1.0, 0.3654], ["N", 0.6667, 0.1667, 0.3654], ["N", 0.8333, 0.5, 0.3654], ["N", 0.0, 0.8333, 0.3654], ["N", 1.0, 0.3333, 0.3654], ["H", 0.3333, 1.0, 0.3435], ["H", 0.1667, 0.1667, 0.3435], ["H", 0.3333, 0.5, 0.3435], ["H", 0.5, 0.8333, 0.3435], ["H", 0.6667, 0.6667, 0.3435], ["H", 0.6667, 0.1667, 0.3435], ["H", 0.8333, 0.5, 0.3435], ["H", 0.0, 0.8333, 0.3435], ["H", 1.0, 0.3333, 0.3435], ["Ga", 0.0024, 0.5026, 0.0007], ["Ga", 0.1713, 0.8356, 0.0014], ["Ga", 0.006, 0.0036, 0.9977], ["Ga", 0.1739, 0.3354, 0.0009], ["Ga", 0.3336, 0.6679, 0.9993], ["Ga", 0.3376, 0.1676, 0.0012], ["Ga", 0.5088, 0.5045, 0.0019], ["Ga", 0.6667, 0.8342, 0.0012], ["Ga", 0.5031, 0.9985, 0.999], ["Ga", 0.6688, 0.3297, 0.0003], ["Ga", 0.8386, 0.6655, 0.0018], ["Ga", 0.8405, 0.1677, 0.9995], ["N", 0.1687, 0.6677, 0.0143], ["N", 0.3398, 0.0016, 0.0139], ["N", 0.17, 0.167, 0.0143], ["N", 0.3389, 0.5044, 0.0136], ["N", 0.4991, 0.8327, 0.0141], ["N", 0.5048, 0.3336, 0.0142], ["N", 0.674, 0.6713, 0.0148], ["N", 0.8385, 0.0012, 0.0127], ["N", 0.6714, 0.1636, 0.0133], ["N", 0.8341, 0.4961, 0.0147], ["N", 0.0043, 0.8372, 0.0134], ["N", 0.0048, 0.3355, 0.013], ["Ga", 0.1671, 0.6668, 0.0559], ["Ga", 0.3348, 0.0004, 0.0557], ["Ga", 0.1666, 0.1661, 0.0557], ["Ga", 0.334, 0.5011, 0.0556], ["Ga", 0.4993, 0.8333, 0.0557], ["Ga", 0.5008, 0.3331, 0.0559], ["Ga", 0.6678, 0.6675, 0.0562], ["Ga", 0.8347, 0.0003, 0.0551], ["Ga", 0.6671, 0.1658, 0.0553], ["Ga", 0.8331, 0.4991, 0.0561], ["Ga", 0.0006, 0.8347, 0.0555], ["Ga", 0.0004, 0.3335, 0.0554], ["N", 0.0, 0.5, 0.0695], ["N", 0.1667, 0.8333, 0.0695], ["N", 0.0, 0.0, 0.0695], ["N", 0.1667, 0.3333, 0.0695], ["N", 0.3333, 0.6667, 0.0695], ["N", 0.3333, 0.1667, 0.0695], ["N", 0.5, 0.5, 0.0695], ["N", 0.6667, 0.8333, 0.0695], ["N", 0.5, 0.0, 0.0695], ["N", 0.6667, 0.3333, 0.0695], ["N", 0.8333, 0.6667, 0.0695], ["N", 0.8333, 0.1667, 0.0695], ["Ga", 0.0, 0.5, 0.1115], ["Ga", 0.1667, 0.8333, 0.1115], ["Ga", 0.0, 0.0, 0.1115], ["Ga", 0.1667, 0.3333, 0.1115], ["Ga", 0.3333, 0.6667, 0.1115], ["Ga", 0.3333, 0.1667, 0.1115], ["Ga", 0.5, 0.5, 0.1115], ["Ga", 0.6667, 0.8333, 0.1115], ["Ga", 0.5, 0.0, 0.1115], ["Ga", 0.6667, 0.3333, 0.1115], ["Ga", 0.8333, 0.6667, 0.1115], ["Ga", 0.8333, 0.1667, 0.1115], ["N", 0.1667, 0.6667, 0.1252], ["N", 0.3333, 1.0, 0.1252], ["N", 0.1667, 0.1667, 0.1252], ["N", 0.3333, 0.5, 0.1252], ["N", 0.5, 0.8333, 0.1252], ["N", 0.5, 0.3333, 0.1252], ["N", 0.6667, 0.6667, 0.1252], ["N", 0.8333, 1.0, 0.1252], ["N", 0.6667, 0.1667, 0.1252], ["N", 0.8333, 0.5, 0.1252], ["N", 0.0, 0.8333, 0.1252], ["N", 1.0, 0.3333, 0.1252], ["Ga", 0.1667, 0.6667, 0.1672], ["Ga", 0.3333, 1.0, 0.1672], ["Ga", 0.1667, 0.1667, 0.1672], ["Ga", 0.3333, 0.5, 0.1672], ["Ga", 0.5, 0.8333, 0.1672], ["Ga", 0.5, 0.3333, 0.1672], ["Ga", 0.6667, 0.6667, 0.1672], ["Ga", 0.8333, 1.0, 0.1672], ["Ga", 0.6667, 0.1667, 0.1672], ["Ga", 0.8333, 0.5, 0.1672], ["Ga", 0.0, 0.8333, 0.1672], ["Ga", 1.0, 0.3333, 0.1672], ["N", 0.0, 0.5, 0.1809], ["N", 0.1667, 0.8333, 0.1809], ["N", 0.0, 0.0, 0.1809], ["N", 0.1667, 0.3333, 0.1809], ["N", 0.3333, 0.6667, 0.1809], ["N", 0.3333, 0.1667, 0.1809], ["N", 0.5, 0.5, 0.1809], ["N", 0.6667, 0.8333, 0.1809], ["N", 0.5, 0.0, 0.1809], ["N", 0.6667, 0.3333, 0.1809], ["N", 0.8333, 0.6667, 0.1809], ["N", 0.8333, 0.1667, 0.1809], ["Ga", 0.0, 0.5, 0.2229], ["Ga", 0.1667, 0.8333, 0.2229], ["Ga", 0.0, 0.0, 0.2229], ["Ga", 0.1667, 0.3333, 0.2229], ["Ga", 0.3333, 0.6667, 0.2229], ["Ga", 0.3333, 0.1667, 0.2229], ["Ga", 0.5, 0.5, 0.2229], ["Ga", 0.6667, 0.8333, 0.2229], ["Ga", 0.5, 0.0, 0.2229], ["Ga", 0.6667, 0.3333, 0.2229], ["Ga", 0.8333, 0.6667, 0.2229], ["Ga", 0.8333, 0.1667, 0.2229], ["N", 0.1667, 0.6667, 0.2367], ["N", 0.3333, 1.0, 0.2367], ["N", 0.1667, 0.1667, 0.2367], ["N", 0.3333, 0.5, 0.2367], ["N", 0.5, 0.8333, 0.2367], ["N", 0.5, 0.3333, 0.2367], ["N", 0.6667, 0.6667, 0.2367], ["N", 0.8333, 1.0, 0.2367], ["N", 0.6667, 0.1667, 0.2367], ["N", 0.8333, 0.5, 0.2367], ["N", 0.0, 0.8333, 0.2367], ["N", 1.0, 0.3333, 0.2367], ["H", 0.3333, 1.0, 0.2585], ["H", 0.1667, 0.1667, 0.2585], ["H", 0.3333, 0.5, 0.2585], ["H", 0.5, 0.8333, 0.2585], ["H", 0.6667, 0.6667, 0.2585], ["H", 0.6667, 0.1667, 0.2585], ["H", 0.8333, 0.5, 0.2585], ["H", 0.0, 0.8333, 0.2585], ["H", 1.0, 0.3333, 0.2585], ["Hf", 0.0403, 0.2168, 0.931], ["Hf", 0.7674, 0.96, 0.7794], ["O", 0.3461, 0.8266, 0.7471], ["O", 0.9225, 0.1362, 0.6927], ["O", 0.5641, 0.8602, 0.7977], ["O", 0.6566, 0.2033, 0.7449], ["O", 0.0798, 0.7335, 0.8588], ["O", 0.3308, 0.8719, 0.6925], ["O", 0.0307, 0.0278, 0.9579], ["O", 0.2327, 0.0274, 0.8542], ["Hf", 0.813, 0.9494, 0.8801], ["Hf", 0.6921, 0.1408, 0.9358], ["O", 0.2024, 0.2572, 0.8578], ["O", 0.4523, 0.4, 0.9012], ["O", 0.6581, 0.9467, 0.7418], ["O", 0.7565, 0.549, 0.6986], ["O", 0.8545, 0.4451, 0.8549], ["O", 0.1807, 0.8479, 0.9617], ["O", 0.6782, 0.3464, 0.6393], ["Hf", 0.8014, 0.9573, 0.6694], ["O", 0.0314, 0.5176, 0.6433], ["Hf", 0.9043, 0.6933, 0.7696], ["O", 0.1871, 0.1781, 0.9142], ["O", 0.9263, 0.0952, 0.7492], ["O", 0.2548, 0.034, 0.799], ["O", 0.6362, 0.0294, 0.6916], ["Hf", 0.6588, 0.1788, 0.6624], ["O", 0.0465, 0.654, 0.7467], ["O", 0.925, 0.3485, 0.7407], ["In", 0.6955, 0.6863, 0.9408], ["Hf", 0.823, 0.4785, 0.9365], ["O", 0.7979, 0.6362, 0.6432], ["O", 0.6516, 0.8371, 0.639], ["O", 0.9816, 0.4286, 0.7935], ["O", 0.6488, 0.9767, 0.9105], ["O", 0.7921, 0.4958, 0.7504], ["Hf", 0.6716, 0.4175, 0.8378], ["O", 0.9877, 0.5661, 0.9065], ["O", 0.3365, 0.6802, 0.6383], ["O", 0.3206, 0.7843, 0.9082], ["Hf", 0.3465, 0.2264, 0.8749], ["O", 0.1643, 0.3105, 0.8005], ["O", 0.4818, 0.4958, 0.6973], ["O", 0.73, 0.6116, 0.8577], ["O", 0.1128, 0.4877, 0.697], ["In", 0.4928, 0.6552, 0.6597], ["O", 0.5294, 0.6715, 0.914], ["O", 0.6312, 0.7924, 0.6928], ["Hf", 0.2598, 0.4236, 0.8343], ["O", 0.2095, 0.5055, 0.7561], ["O", 0.8077, 0.5195, 0.8043], ["O", 0.2405, 0.6867, 0.8106], ["Hf", 0.3322, 0.0437, 0.6682], ["O", 0.0936, 0.402, 0.9153], ["O", 0.6871, 0.309, 0.9609], ["O", 0.8116, 0.1506, 0.6415], ["O", 0.1883, 0.334, 0.9617], ["In", 0.6584, 0.6615, 0.7221], ["Hf", 0.6098, 0.4401, 0.6692], ["Hf", 0.1533, 0.6868, 0.9355], ["O", 0.5256, 0.9949, 0.9591], ["O", 0.5118, 0.2253, 0.6812], ["Hf", 0.7788, 0.148, 0.7257], ["O", 0.0503, 0.6961, 0.694], ["O", 0.1625, 0.3367, 0.6433], ["O", 0.7606, 0.7511, 0.76], ["Hf", 0.1953, 0.6658, 0.668], ["O", 0.4862, 0.0296, 0.6413], ["O", 0.8919, 0.875, 0.696], ["In", 0.0008, 0.3212, 0.6661], ["O", 0.3173, 0.6861, 0.9596], ["O", 0.1945, 0.0058, 0.7007], ["O", 0.1741, 0.2818, 0.7305], ["O", 0.2917, 0.1391, 0.6393], ["O", 0.357, 0.6606, 0.6915], ["O", 0.7489, 0.5692, 0.9107], ["Hf", 0.3533, 0.6789, 0.7757], ["Hf", 0.4913, 0.8107, 0.9326], ["O", 0.9222, 0.962, 0.8027], ["Hf", 0.2614, 0.8895, 0.8774], ["Hf", 0.1803, 0.8369, 0.7276], ["Hf", 0.5442, 0.5812, 0.8759], ["O", 0.8183, 0.1625, 0.7859], ["O", 0.5068, 0.4945, 0.64], ["Hf", 0.1882, 0.0118, 0.9359], ["O", 0.468, 0.423, 0.8457], ["O", 0.8338, 0.6425, 0.9629], ["Hf", 0.2873, 0.4817, 0.7185], ["O", 0.4105, 0.5934, 0.8075], ["O", 0.5302, 0.5073, 0.9631], ["In", 0.4311, 0.0871, 0.8211], ["O", 0.0514, 0.8867, 0.7485], ["O", 0.5195, 0.2286, 0.8569], ["O", 0.3401, 0.1655, 0.9616], ["O", 0.9457, 0.8972, 0.8604], ["Hf", 0.4896, 0.846, 0.7147], ["O", 0.6398, 0.8177, 0.9624], ["O", 0.6403, 0.8165, 0.8586], ["O", 0.9493, 0.9591, 0.6422], ["Hf", 0.0466, 0.3007, 0.7688], ["Hf", 0.0293, 0.5764, 0.8229], ["In", 0.368, 0.3528, 0.9412], ["Hf", 0.9633, 0.3808, 0.8836], ["Hf", 0.0768, 0.9472, 0.8208], ["O", 0.0964, 0.4563, 0.8498], ["Hf", 0.9109, 0.5012, 0.7164], ["O", 0.4121, 0.9145, 0.8483], ["O", 0.6128, 0.2589, 0.8058], ["O", 0.1676, 0.8324, 0.6445], ["In", 0.0504, 0.0544, 0.7211], ["O", 0.7793, 0.3068, 0.9099], ["O", 0.0209, 0.757, 0.8056], ["Hf", 0.9107, 0.7148, 0.8829], ["O", 0.0029, 0.5295, 0.9613], ["O", 0.0959, 0.8301, 0.9108], ["O", 0.8314, 0.8335, 0.9087], ["O", 0.9157, 0.1599, 0.8925], ["Hf", 0.4648, 0.7699, 0.8348], ["O", 0.3394, 0.0627, 0.9047], ["O", 0.8593, 0.1701, 0.958], ["O", 0.4632, 0.66, 0.74], ["Hf", 0.7714, 0.3298, 0.7769], ["O", 0.8152, 0.3169, 0.6901], ["O", 0.3833, 0.6025, 0.8621], ["In", 0.9678, 0.7913, 0.6651]]}, "definitions": "The barrier for holes is the channel's valence edge less the insulator's, and that for electrons is the insulator's conduction edge less the channel's. By our own rule, the glass's valence edge passes over one filled level for every 20 anions, which in oxides usually puts it 0.2 to 0.7 eV under the highest, and with nitrogen can put it further. Its conduction edge passes over up to as many empty levels that are spread over fewer than ten atoms.", "run_times": ["r²SCAN and HSE06 on the channel's crystal (4 atoms): 11 s on 16 vCPUs (Intel Xeon).", "melt, quench and vibrations of the glass with PET-MAD, 6 runs (116 atoms): 917 to 993 s each on 4 vCPUs (Intel Xeon).", "r²SCAN relaxation of the glass in the DFT code, 6 runs (116 atoms): 308 to 1,742 s each on 16 vCPUs (AMD EPYC, Intel Xeon).", "levels of the glass in the DFT code, once with HSE06 and twice with dielectric-dependent PBE0, 6 runs (116 atoms): 641 to 808 s each on 16 vCPUs (AMD EPYC).", "melt and quench of the insulator on the channel with PET-MAD, 10 runs (293 atoms): 1,202 to 4,118 s each on 16 vCPUs (AMD EPYC).", "r²SCAN relaxation of the stack in the DFT code, 10 runs (383 atoms): 450 to 1,464 s each on 16 vCPUs (AMD EPYC, Intel Xeon)."]}